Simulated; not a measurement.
{"formula": "VCoGe", "space_group": "F-43m", "property": "refractive index and optical absorption", "method": {"name": "r²SCAN by independent particles, moved to HSE06's gap, without excitons, local fields, phonons or spin–orbit coupling", "program": "dft", "known_error": "In our tests on 54 crystals with direct gaps over 1.2 eV, it missed the refractive index measured below the gap by 3% on average, while Abbe numbers were about a quarter too high, and absorption near the edge was often only half the measured."}, "notes": ["The onsets share the error of HSE06's gap. In our tests on eight compounds of Cr, Fe, Co or Ni without moments, HSE06's gap was always wider than the measured one, by 0.5 to 2.3 eV, about as much as it lay above plain r²SCAN's.", "The remaining notes are on the crystal's structure and ground state.", "In an intermetallic compound, boride, carbide or silicide of a transition metal, the gap in r²SCAN can be too wide as well as too narrow."], "structure": {"cell": {"a": 5.469}, "sites": [["V", "4a", 0, 0, 0], ["Co", "4c", 0.25, 0.25, 0.25], ["Ge", "4b", 0.5, 0.5, 0.5]], "relaxed_in": "r²SCAN", "starting_structure": "a calculated one from the Open Quantum Materials Database"}, "values": {"refractive_index_at_long_wavelengths": 4.66, "electronic_permittivity": 21.7, "refractive_index_at_589_nm": 7.6, "abbe_number": null, "onset_of_direct_absorption_at_1_per_μm_eV": 2.13, "onset_above_band_gap_eV": 0.52, "onset_of_direct_absorption_at_10_per_μm_eV": 2.19, "direct_absorption_at_589_nm_per_μm": 0, "efficiency_of_an_ideal_solar_cell_0.5_μm_thick_by_direct_absorption_percent": 14.1}, "ground_state": {"method": "r²SCAN", "program": "dft", "energy_above_hull_meV_per_atom": 0, "magnetic_order": "none"}, "notes_on_the_results": {"notes": ["Every transition is moved up by 0.51 eV, which makes the least direct gap 2.13 eV, as in HSE06. The band gap in HSE06 is 1.61 eV, and without phonons nothing is absorbed between the two.", "The transition across r²SCAN's least direct gap, at X, is allowed: its Kane energy 2|p|²/m is 1.94 eV, as a mean over polarisations. That is summed over the 2 transitions within about 0.03 eV of the lowest.", "Up to 9 eV, the mean ε₂, smoothed, has peaks of 67 at 2.4 eV, 24 at 3.7 eV, 22 at 4.3 eV and 7.8 at 7.4 eV.", "The index doesn't rise from 656 nm to 486, where it is 6.26 and 6.19, so it has no Abbe number.", "Sunlight (AM1.5G) offers 25.0 mA/cm² above the band gap of 1.61 eV, of which a film 500 nm thick on a mirror, with no reflection at its front, absorbs 11.9 by direct transitions. With only the radiative loss of a perfect absorber with that gap, a film's efficiency would be 14.1%. With so indirect a gap a real film also absorbs with a phonon's help, as silicon does, and could be far more efficient."]}, "run_times": {"this_property": ["HSE06 single point with band energies (3 atoms, 7×7×7 k-mesh, bands at 5 k-points): 14 s on 16 vCPUs (AMD EPYC).", "r²SCAN single point with independent-particle optics, 2 runs (3 atoms, 9×9×9 k-mesh): 8 s (1 k-point for the optics, 16 empty bands) and 18 s (20 empty bands) on 4 vCPUs (AMD EPYC).", "Together these used 5.5 vCPU-minutes."]}}